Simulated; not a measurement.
{"property": "adsorption energy", "adsorbate": "H", "adsorbate_name": "hydrogen atom", "adsorbate_formula": "H", "surface": "bare WC(0001), ending in W", "series": ["Adsorption of single atoms on bare WC(0001), ending in W, changing the element", "Adsorption of H on the bare close-packed faces of TiN, TaN and WC, changing the compound"], "definition": "The energy of the slab with one adsorbate, less those of the relaxed clean slab and the free adsorbate, so that a negative one means binding. It has no zero-point, thermal or spin–orbit term.", "method": "Plane-wave PAW DFT, with a dipole correction and Gaussian smearing of 0.2 eV, extrapolated to none. r²SCAN+rVV10 relaxed the slabs at a cutoff of 570 eV with a shifted 2×2 mesh, and their energies are single points with a Γ-centred 3×3 mesh. rev-vdW-DF2, vdW-DF2 and RPBE each relaxed the lowest structure and its references again, with no search of its own (so a looser form may be lower in it) and with the slab scaled to its own lattice, at 510 eV (570 for vdW-DF2). The free adsorbate is in a box, at Γ with 0.01 eV of smearing. The DFT code's cutoffs are the middle of a smooth edge, and its single points have its search for lower electronic states. The slab's runs have no spin, and that with the adsorbate was tested for a magnetic state.", "slab": "The slab was cut from the bulk crystal, with 7 atomic layers, and W outermost on both sides. The lowest 3 are held at the bulk's places. Its cell has 48 W and 36 C, and one adsorbate on one side, which is 1.14 per nm².", "search": "The learned potential PET-MAD with D3 and another learned potential proposed poses from 128 starts and 8 further moves. DFT took a few steps in 4 trials, and went on to relax 2. The search didn't look for reactions with the surface or for sites beneath it, which may lie lower. Starts were put in contact, so a barrier may lie between the gas and a structure here.", "known_errors": "Against 5 measured energies of small molecules on RuO₂, IrO₂ and TiN, r²SCAN+rVV10 failed our check. It missed them by 0.47 eV on average (41% of their mean), mostly binding too strongly. The other methods' errors in the energies were 31% in rev-vdW-DF2, 17% in vdW-DF2 and 36% in RPBE. Against the RPA on its own structures, on Cu, Ru, Mo and TiN, r²SCAN+rVV10 bound molecules more strongly by 0.42 eV on average (44%, in 38 cases), and atoms and radicals by 0.45 eV (12%, in 17). rev-vdW-DF2 did so by 21% and 13%. In 70 random cases, two searches that were at least as thorough as this one differed by over 0.05 eV in five (by up to 1.2 eV, or about 50%), and in a sixth only one of them found a minimum with the molecule whole. So a lower structure is missed in a few per cent or more. In 25 cases, 1.3 to 2 times the area moved the energy by 0.02 eV on average (1%), and 0.19 at most. On ten metallic faces two more held layers moved CO's and O's energies by 0.06 eV on average (2%), and by 0.13 at most.", "adsorption_energy_eV": {"r²SCAN+rVV10": -3.53, "rev-vdW-DF2": -3.46, "vdW-DF2": -3.25, "RPBE": -3.21}, "agreement": "The 4 functionals agree on the sign. They span 0.32 eV, or 9% of r²SCAN+rVV10's value.", "the_same_from_half_of_H2_eV": {"r²SCAN+rVV10": -1.19, "rev-vdW-DF2": -1.03, "vdW-DF2": -0.8, "RPBE": -0.92}, "in_r²SCAN+rVV10": {"geometry": {"about": "A bond here is a distance within 0.4 Å of the sum of two covalent radii, or 0.3 Å with H.", "binding": "It is bonded to 3 W of the surface, in a hollow with no atom of the next layer beneath it.", "bonds_to_the_surface": {"adsorbate H to surface W (which had 3 C among its neighbours)": {"ang": [1.96, 1.96, 1.97], "bond_index_ICOBI": [0.24, 0.24, 0.24]}}, "height_of_its_lowest_H_over_the_outermost_W_ang": 1.0, "largest_move_in_the_slab_but_for_H_ang": {"W": 0.02}, "shortest_distance_to_its_periodic_images_ang": 10.07}, "parts_of_the_energy_eV": {"straining_the_slab": 0.03, "joining_the_two_in_those_shapes": -3.56}, "rVV10's_term_within_the_whole_eV": -0.04, "bader_charges_e": {"net_on_the_adsorbate's_atoms": -0.58, "at_its_closest_bonds_before_and_after": {"surface W (which had 3 C among its neighbours)": [0.72, 0.88]}}, "work_function_clean_and_covered_eV": [5.17, 5.04], "d_band_centre_of_the_clean_site_from_the_fermi_level_eV": {"W": 0.42}, "moments_muB": {"free_adsorbate": 1.0, "clean_slab": 0.0, "slab_with_the_adsorbate": 0.0, "of_which_on_the_adsorbate_by_hirshfeld": 0.0}, "vibrations": {"about": "Harmonic and unscaled. The slab is fixed. Modes against the surface are rough, and those under 100 cm⁻¹ aren't listed.", "adsorbed_per_cm": [1153, 1143, 1086], "change_of_zero_point_energy_on_adsorption_eV": 0.21}, "other_relaxed_structures": [{"binding": "It is bonded to 3 W of the surface, in a hollow with an atom of the next layer beneath it.", "closest_bonds": ["adsorbate H to surface W (which had 3 C among its neighbours), 2.01 Å", "adsorbate H to surface W (which had 3 C among its neighbours), 2.01 Å"], "energy_from_the_same_zero_eV": -3.33}], "structure": {"about": "In Å, from the slab's nearest atom, with z along the outward normal.", "cell_ang": [[10.071, 0.0, 0.0], [-5.035, 8.721, 0.0], [0.0, 0.0, 25.0]], "adsorbate": ["H -1.70 0.00 0.99"], "nearest_atoms_of_the_slab": ["W 0.00 0.00 0.00", "W -2.55 1.47 0.00", "W -2.55 -1.47 0.00", "C -0.86 1.46 -1.36", "C -0.86 -1.46 -1.35", "C -3.38 0.00 -1.35", "W -0.01 2.92 -0.01", "W -0.01 -2.93 -0.01", "W -5.08 0.00 -0.01", "C 1.66 0.00 -1.37"]}}, "as_the_other_functionals_relaxed_it": {"rev-vdW-DF2": {"lattice_longer_by_percent": 0.3, "bond_from_its_H_to_W_ang": 1.98}, "vdW-DF2": {"lattice_longer_by_percent": 2.4, "bond_from_its_H_to_W_ang": 2.0}, "RPBE": {"lattice_longer_by_percent": 0.9, "bond_from_its_H_to_W_ang": 1.99}}, "orbital_levels_from_the_vacuum_eV": {"about": "An empty level within 1.2 eV of the vacuum is left out.", "r²SCAN+rVV10": {"free_adsorbate": {"highest_filled": -7.98}}}, "runs_below": "They are those on the slab with its adsorbate, and any that ran out of memory. The references' had like inputs, and are left out with their warnings. The first steps were stopped after six on purpose, which the DFT code can call a failure.", "run_times": ["relaxations with a learned potential, and not DFT (85 atoms): 7 s on one shared H100.", "search for poses with the learned potential PET-MAD-S 1.6.0 and D3 (85 atoms): 277 s on 16 vCPUs (Intel Xeon).", "r²SCAN+rVV10 first steps from several poses in the DFT code (85 atoms): 385 s on 8 vCPUs (Intel Xeon).", "r²SCAN+rVV10 forces at displaced structures, for vibrations, in the DFT code (85 atoms): 284 s on 8 vCPUs (AMD EPYC).", "r²SCAN+rVV10 single point (85 atoms): 443 s on 16 vCPUs (AMD EPYC).", "r²SCAN+rVV10 single point (85 atoms): 191 s on 8 vCPUs (AMD EPYC).", "rev-vdW-DF2 relaxation (85 atoms): 49 s on 8 vCPUs (AMD EPYC).", "rev-vdW-DF2 single point (85 atoms): 52 s on 8 vCPUs (AMD EPYC).", "vdW-DF2 relaxation (85 atoms): 99 s on 8 vCPUs (Intel Xeon).", "vdW-DF2 single point (85 atoms): 67 s on 8 vCPUs (AMD EPYC).", "RPBE relaxation (85 atoms): 47 s on 8 vCPUs (Intel Xeon).", "RPBE single point (85 atoms): 47 s on 8 vCPUs (AMD EPYC)."]}